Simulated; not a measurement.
{"formula": "In7GeIrO8", "space_group": "F-43m", "property": "shifts of the vibrations at Γ with pressure", "method": {"name": "harmonic modes at Γ, from force constants by perturbation theory in r²SCAN, in cells with 2% less and more volume, with the shape and atoms relaxed", "program": "The DFT code, with our own scripts for the modes and their slopes", "known_error": "In our tests on 14 insulators without moments, half of 62 measured slopes, all under 10 cm⁻¹ per GPa, were met within 0.4, and nine in ten within 1.1."}, "notes": ["A Grüneisen parameter is −d ln ν/d ln V, and a slope is that times the frequency over the bulk modulus, both at zero pressure and 0 K.", "In our tests, two codes' Grüneisen parameters differed by up to 0.15 for lines above 170 cm⁻¹, and mostly by up to 0.4 for those from 90 to 150, and none under 90 was compared. For a line near 90 cm⁻¹ that pressure softens fast, they were −5.9 and −4.4.", "Polar modes are taken at their transverse frequencies.", "The values leave out spin–orbit coupling.", "The remaining notes are on the crystal's structure and ground state.", "The gap of an oxide of Zn, Cd, In or tetravalent Sn in r²SCAN is often half the real one."], "structure": {"cell": {"a": 10.162}, "sites": [["In", "4a", 0, 0, 0], ["In", "24g", 0.5007, 0.25, 0.25], ["Ge", "4b", 0.5, 0.5, 0.5], ["Ir", "4c", 0.25, 0.25, 0.25], ["O", "16e", 0.6011, 0.6011, 0.6011], ["O", "16e", 0.8796, 0.8796, 0.8796]], "relaxed_in": "r²SCAN", "starting_structure": "a calculated one from the Materials Project"}, "values": {"highest_mode_slope_cm-1_per_GPa": 4.9, "highest_mode_gruneisen_parameter": 0.93, "least_gruneisen_parameter_of_modes_from_50_cm-1": -0.5, "modes": [{"frequency_cm-1": 60, "symmetry": "T1", "allowed_in": "neither Raman nor infrared", "gruneisen_parameter": 2.9, "slope_cm-1_per_GPa": 1.3, "kinetic_energy_and_motion": "In 98%"}, {"frequency_cm-1": 84, "symmetry": "T2", "allowed_in": "Raman and infrared", "gruneisen_parameter": -0.5, "slope_cm-1_per_GPa": -0.3, "kinetic_energy_and_motion": "In 86%"}, {"frequency_cm-1": 99, "symmetry": "T1", "allowed_in": "neither Raman nor infrared", "gruneisen_parameter": 1.2, "slope_cm-1_per_GPa": 0.9, "kinetic_energy_and_motion": "In 95%"}, {"frequency_cm-1": 123, "symmetry": "T2", "allowed_in": "Raman and infrared", "gruneisen_parameter": 0.6, "slope_cm-1_per_GPa": 0.5, "kinetic_energy_and_motion": "In 63%, Ir 27%"}, {"frequency_cm-1": 178, "symmetry": "E", "allowed_in": "Raman", "gruneisen_parameter": 1.56, "slope_cm-1_per_GPa": 2.1, "kinetic_energy_and_motion": "In 97%"}, {"frequency_cm-1": 186, "symmetry": "T2", "allowed_in": "Raman and infrared", "gruneisen_parameter": 2.44, "slope_cm-1_per_GPa": 3.4, "kinetic_energy_and_motion": "Ge 48%, O 30%, In 22%; shifts GeO₄ groups"}, {"frequency_cm-1": 196, "symmetry": "T2", "allowed_in": "Raman and infrared", "gruneisen_parameter": 1.27, "slope_cm-1_per_GPa": 1.9, "kinetic_energy_and_motion": "In 87%"}, {"frequency_cm-1": 243, "symmetry": "T1", "allowed_in": "neither Raman nor infrared", "gruneisen_parameter": 2.15, "slope_cm-1_per_GPa": 3.9, "kinetic_energy_and_motion": "O 96%; turns GeO₄ groups"}, {"frequency_cm-1": 244, "symmetry": "T2", "allowed_in": "Raman and infrared", "gruneisen_parameter": 1.87, "slope_cm-1_per_GPa": 3.4, "kinetic_energy_and_motion": "In 60%, Ir 39%"}, {"frequency_cm-1": 246, "symmetry": "A1", "allowed_in": "Raman", "gruneisen_parameter": 1.52, "slope_cm-1_per_GPa": 2.8, "kinetic_energy_and_motion": "In 100%"}, {"frequency_cm-1": 333, "symmetry": "E", "allowed_in": "Raman", "gruneisen_parameter": 1.27, "slope_cm-1_per_GPa": 3.2, "kinetic_energy_and_motion": "O 100%; bends GeO₄ groups"}, {"frequency_cm-1": 364, "symmetry": "T2", "allowed_in": "Raman and infrared", "gruneisen_parameter": 1.01, "slope_cm-1_per_GPa": 2.8, "kinetic_energy_and_motion": "O 77%, Ge 17%; bends GeO₄ groups"}, {"frequency_cm-1": 392, "symmetry": "T1", "allowed_in": "neither Raman nor infrared", "gruneisen_parameter": 1.89, "slope_cm-1_per_GPa": 5.5, "kinetic_energy_and_motion": "O 97%; stretches In–O"}, {"frequency_cm-1": 401, "symmetry": "T2", "allowed_in": "Raman and infrared", "gruneisen_parameter": 1.5, "slope_cm-1_per_GPa": 4.5, "kinetic_energy_and_motion": "O 97%; stretches In–O"}, {"frequency_cm-1": 433, "symmetry": "T2", "allowed_in": "Raman and infrared", "gruneisen_parameter": 1.85, "slope_cm-1_per_GPa": 6.0, "kinetic_energy_and_motion": "O 91%; stretches In–O"}, {"frequency_cm-1": 437, "symmetry": "E", "allowed_in": "Raman", "gruneisen_parameter": 1.54, "slope_cm-1_per_GPa": 5.0, "kinetic_energy_and_motion": "O 98%; stretches In–O"}, {"frequency_cm-1": 496, "symmetry": "A1", "allowed_in": "Raman", "gruneisen_parameter": 1.39, "slope_cm-1_per_GPa": 5.2, "kinetic_energy_and_motion": "O 100%; stretches In–O"}, {"frequency_cm-1": 656, "symmetry": "T2", "allowed_in": "Raman and infrared", "gruneisen_parameter": 1.15, "slope_cm-1_per_GPa": 5.6, "kinetic_energy_and_motion": "O 83%, Ge 17%; stretches Ge–O antisymmetrically"}, {"frequency_cm-1": 708, "symmetry": "A1", "allowed_in": "Raman", "gruneisen_parameter": 0.93, "slope_cm-1_per_GPa": 4.9, "kinetic_energy_and_motion": "O 100%; stretches Ge–O symmetrically"}], "bulk_modulus_GPa": 134}, "ground_state": {"method": "r²SCAN", "program": "dft", "energy_above_hull_meV_per_atom": 0, "magnetic_order": "none"}, "notes_on_the_results": {"notes": ["A separate calculation of its harmonic spectrum, by frozen waves, found no imaginary mode at its own wavevectors."]}, "run_times": {"this_property": ["r²SCAN relaxation in a fixed cell, 3 runs (17 atoms, 6×6×6 k-mesh): from 10 s to 12 s (both of those: 4 steps) on 16 vCPUs (AMD EPYC), summing to 34 s.", "r²SCAN DFPT Γ-point phonons with their ground state, 4 runs (17 atoms): from 71 s (5×5×5 k-mesh) to 2.2 min (7×7×7 k-mesh) on 16 vCPUs, summing to 7.5 min.", "Together these used 2.2 vCPU-hours."]}}